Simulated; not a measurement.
{"conductor": "TaC (rock salt)", "boundary": "Σ3 (55-1)/(117)[1-10] asymmetric tilt boundary", "disorientation_deg": 60.0, "series": ["The resistance of grain boundaries in TaC (rock salt): the misorientation of the (111) twin, on other planes through [1-10]", "The resistance of the Σ3 (55-1)/(117)[1-10] asymmetric tilt boundary in cubic conductors"], "method": "Landauer transmission at zero bias between two semi-infinite perfect crystals, from plane-wave PAW DFT in our DFT code, in r²SCAN, PBEsol, LAK (the meta-GGA of Lebeda, Aschebrock and Kümmel) and PBEsol+SOC (with spin–orbit coupling), all on one structure. The junction's potential comes from a slab of 158 atoms, with about 15 Å or more of each crystal, k-points that span 57 Å or more, Fermi–Dirac occupations at 300 K and no search for lower electronic states. Each crystal's potential comes from a bulk run of its own. The plane waves fade out smoothly around 390 eV in r²SCAN, 390 eV in PBEsol, 570 eV in LAK and 390 eV in PBEsol+SOC. The conductance per area, G, is averaged over the electrons' energies at 300 K, with the atoms at rest, and is summed over 426 inequivalent k-points in r²SCAN, which the program refined. With G₁ and G₂ the perfect crystals' ballistic conductances, the specific resistance is 1/G − (1/G₁ + 1/G₂)/2, a formula that takes the arriving electrons' directions to be randomised. 1 fΩ m² is 10⁻¹⁵ Ω m². In r²SCAN, PBEsol, LAK and PBEsol+SOC we left out the program's second self-consistent run, at 300 K and on refined k-points.", "structure_found_by": "The clean boundary is flat, ordered and at 0 K. 3,279 trials on interatomic potentials, ranked by the learned potential PET-MAD, proposed its forms, at the crystal's own composition. r²SCAN relaxed the best in a periodic bicrystal, whose boundaries are about 13 Å apart, and this is the lowest that ended soundly, or the simplest that ties with it. It was then set between two perfect crystals at r²SCAN's lattice, which were held at the offset of that bicrystal's grains, and r²SCAN relaxed the 19 Å between them again, in a slab with about 7 Å or more of each.", "tests": "On 15 ordered grain boundaries in 11 conductors, 25 Å of each crystal in the slab changed the resistance by at most 0.5%. Relaxing a region about 10 Å thicker around each of those boundaries changed its resistance by at most 2%. As a second code, SIESTA with TBtrans repeated 200 of our smaller ordered boundaries in PBEsol, on the same structures and by the same formula. Of those, 95 had a guest, and 183 were drawn at random. It gave no result on 2 more. Our DFT code's whole resistance differed from SIESTA's by a median 1.3%, and by at most 20%.", "lab_check": "We found no usable measurement of the resistance of a boundary or fault in such a compound. On elemental metals' clean boundaries this method missed its lab check, as in earlier studies, since real polycrystals resisted up to several times as much.", "doubts": ["Some of these results are doubtful; see the notes after them."], "results": {"r²SCAN": {"specific_resistance_fOhm_m2": 1.74, "conductance_per_fOhm_m2": 0.3698, "perfect_crystal's_ballistic_conductance_per_fOhm_m2": {"lower grain": 1.09, "upper grain": 0.985}, "percent_of_channels_reflected": {"lower grain": 66.0, "upper grain": 62.5}, "percent_that_must_reflect_for_want_of_a_channel_at_the_same_wavevector_of_this_cell": {"lower grain": 23.0, "upper grain": 15.0}, "program's_estimate_of_the_k_sum's_error_in_the_conductance_percent": 0.8}, "PBEsol": {"specific_resistance_fOhm_m2": 1.7, "conductance_per_fOhm_m2": 0.3751, "perfect_crystal's_ballistic_conductance_per_fOhm_m2": {"lower grain": 1.09, "upper grain": 0.986}, "percent_of_channels_reflected": {"lower grain": 65.5, "upper grain": 62.0}, "percent_that_must_reflect_for_want_of_a_channel_at_the_same_wavevector_of_this_cell": {"lower grain": 23.0, "upper grain": 15.0}, "program's_estimate_of_the_k_sum's_error_in_the_conductance_percent": 0.8}, "LAK": {"specific_resistance_fOhm_m2": 1.73, "conductance_per_fOhm_m2": 0.3715, "perfect_crystal's_ballistic_conductance_per_fOhm_m2": {"lower grain": 1.1, "upper grain": 0.991}, "percent_of_channels_reflected": {"lower grain": 66.1, "upper grain": 62.5}, "percent_that_must_reflect_for_want_of_a_channel_at_the_same_wavevector_of_this_cell": {"lower grain": 23.0, "upper grain": 14.0}, "program's_estimate_of_the_k_sum's_error_in_the_conductance_percent": 0.7}, "PBEsol+SOC": {"specific_resistance_fOhm_m2": 1.71, "conductance_per_fOhm_m2": 0.3735, "perfect_crystal's_ballistic_conductance_per_fOhm_m2": {"lower grain": 1.08, "upper grain": 0.982}, "percent_of_channels_reflected": {"lower grain": 65.5, "upper grain": 62.0}, "percent_that_must_reflect_for_want_of_a_channel_at_the_same_wavevector_of_this_cell": {"lower grain": 23.0, "upper grain": 15.0}, "program's_estimate_of_the_k_sum's_error_in_the_conductance_percent": 0.8}}, "range_across_methods_as_percent_of_their_mean": 2.3, "resistivity_that_one_such_boundary_across_a_line_every_10_nm_would_add_uOhm_cm": {"r²SCAN": 17.4, "PBEsol": 17.0, "LAK": 17.3, "PBEsol+SOC": 17.1}, "copper_calculated_likewise": {"boundary": "Σ5 (210)[001] symmetric tilt boundary", "specific_resistance_fOhm_m2": {"r²SCAN": 0.142, "PBEsol": 0.14, "LAK": 0.146}, "this_boundary's_over_that": {"r²SCAN": 12, "PBEsol": 12, "LAK": 12}}, "the_boundary": {"about": "In r²SCAN, for the clean boundary in the periodic bicrystal. A bond joins unlike atoms within 2.79 Å. An atom is disturbed if its neighbours lie, as a root mean square, over a tenth of the shortest bond from their places in either grain.", "lattice_constants_A": [4.462, 4.462, 4.462], "energy_J_m2": 1.77, "excess_volume_A3_per_A2": 0.1, "repeat's_area_A2": 35.5, "the_boundary's_plane_is": "no mirror or glide plane", "disturbed_atoms_per_nm2": 50.6, "net_bonds_missing_per_nm2": 5.6, "shortest_distances_A": {"bicrystal": {"C–C": 1.53, "C–Ta": 2.07, "Ta–Ta": 2.61}, "bulk": {"C–C": 3.16, "C–Ta": 2.23, "Ta–Ta": 3.16}}}, "its_electrons": {"method": "r²SCAN", "percent_reflected_at_0.15_eV_below_the_Fermi_level_at_it_and_0.15_eV_above": [63, 64, 65], "least_and_most_Bader_charge_e": {"between_the_crystals": {"C": [-2.02, -1.37], "Ta": [1.54, 2.09]}, "in_the_lower_crystal": {"C": -2.0, "Ta": 2.01}}}, "structure": {"repeat_in_the_plane_A": [[3.155, 0.0, 0.0], [1.5775, 11.2657, 0.0]], "lower_crystal": {"fills_the_heights_below_A": 3.299, "vectors_A": [[-3.155, 0.0, 0.0], [-1.5775, -11.2657, 0.0], [0.0, 4.4179, 0.6248]], "atoms_A": [["Ta", 3.155, 13.916, 3.767], ["C", 3.155, 11.266, 6.579]]}, "atoms_between_A": [["C", 1.578, 0.447, 3.447], ["Ta", 1.578, 2.646, 3.795], ["C", 1.578, 4.861, 4.081], ["Ta", 1.578, 7.07, 4.391], ["C", 1.578, 9.287, 4.686], ["Ta", 3.155, 0.23, 4.993], ["C", 3.155, 2.432, 5.347], ["Ta", 3.155, 4.647, 5.636], ["C", 3.155, 6.847, 5.946], ["Ta", 3.155, 9.055, 6.235], ["C", 1.578, 0.014, 6.552], ["Ta", 1.578, 2.244, 6.901], ["C", 1.578, 4.42, 7.246], ["Ta", 1.578, 6.604, 7.49], ["C", 1.578, 8.835, 7.774], ["Ta", 1.578, 11.085, 8.125], ["C", 3.155, 1.991, 8.512], ["Ta", 3.155, 4.185, 8.844], ["C", 3.155, 6.397, 9.086], ["Ta", 3.155, 8.594, 9.323], ["C", 3.155, 10.85, 9.607], ["Ta", 1.578, 1.793, 10.126], ["C", 1.578, 4.066, 10.344], ["Ta", 1.578, 6.259, 10.694], ["C", 1.578, 8.353, 10.925], ["Ta", 1.578, 10.425, 10.998], ["Ta", 3.155, 3.873, 11.979], ["C", 3.155, 6.107, 12.259], ["C", 1.578, 2.369, 12.328], ["Ta", 3.155, 8.326, 12.496], ["C", 3.155, 10.585, 12.727], ["Ta", 3.155, 1.016, 12.822], ["Ta", 1.578, 5.844, 13.877], ["C", 1.578, 8.226, 14.118], ["C", 3.155, 4.287, 14.229], ["Ta", 1.578, 2.791, 14.569], ["C", 3.155, 1.222, 14.884], ["Ta", 3.155, 10.908, 15.03], ["C", 1.578, 9.273, 15.238], ["Ta", 3.155, 7.722, 15.66], ["C", 1.578, 6.212, 16.107], ["Ta", 3.155, 4.713, 16.407], ["C", 1.578, 3.142, 16.725], ["Ta", 3.155, 1.538, 16.988], ["C", 1.578, -0.004, 17.262], ["Ta", 1.578, 9.734, 17.579], ["C", 3.155, 8.193, 17.882], ["Ta", 1.578, 6.666, 18.276], ["C", 3.155, 5.109, 18.56], ["Ta", 1.578, 3.557, 18.905], ["C", 3.155, 2.002, 19.179], ["Ta", 1.578, 0.452, 19.484], ["C", 1.578, 10.17, 19.743], ["Ta", 3.155, 8.651, 20.131], ["C", 1.578, 7.094, 20.42], ["Ta", 3.155, 5.531, 20.74], ["C", 1.578, 3.994, 21.076], ["Ta", 3.155, 2.45, 21.354], ["C", 1.578, 0.902, 21.681], ["Ta", 1.578, 10.612, 21.948], ["C", 3.155, 9.079, 22.315], ["Ta", 1.578, 7.527, 22.568]], "upper_crystal": {"fills_the_heights_above_A": 22.768, "vectors_A": [[3.155, 0.0, 0.0], [-1.5775, 11.2657, 0.0], [0.0, -3.0925, 0.6248]], "atoms_A": [["Ta", 3.155, 11.726, 19.488], ["C", 3.155, 9.076, 22.3]]}}, "notes_on_the_results": {"doubts": ["Few or none of the search's random starts led straight to this form, so a lower one may well exist.", "In the transmission's longer slab r²SCAN leaves a force of 0.37 eV/Å on a relaxed atom."]}, "run_times": ["r²SCAN relaxation between two leads, in our DFT code (106 atoms): 21 s on one H100.", "r²SCAN transmission in our DFT code (158 atoms): 112 s on one H100.", "PBEsol transmission in our DFT code (158 atoms): 138 s on one H100.", "LAK transmission in our DFT code (158 atoms): 173 s on one H100.", "PBEsol+SOC transmission in our DFT code (158 atoms): 538 s on one H100."]}